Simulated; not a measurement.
{"formula": "BaMgAg2Au", "space_group": "Imm2", "property": "Bader charges", "method": {"name": "r²SCAN, with Bader's analysis of the density", "program": "our DFT code", "known_error": "In our tests on over 100 crystals, our DFT code's and VASP's mean charges of an element differed by 0.01 e in the median, and by about 0.3 e at most, in perchlorates, where our DFT code's match a calculation with all the electrons."}, "notes": ["Sites are numbered by element in the order of the structure's list, and are given only where an element's atoms differ by 0.05 e or more.", "A Bader charge is not an oxidation state: in a salt it's usually smaller, and in an alloy it also counts how the atoms share the space.", "Our own script averages the atoms' charges, and gives any maximum of the density on a bond between two like atoms of a non-metal or metalloid to those atoms.", "Electrons between the atoms, as in an electride, count as an atom's unless the density has a maximum there.", "The values leave out spin–orbit coupling."], "structure": {"cell": {"a": 4.366, "b": 4.507, "c": 12.651}, "sites": [["Ba", "2a", 0, 0, 0], ["Mg", "2b", 0, 0.5, 0.2428], ["Ag", "2a", 0, 0, 0.3824], ["Ag", "2b", 0, 0.5, 0.7445], ["Au", "2a", 0, 0, 0.6061]], "relaxed_in": "r²SCAN", "starting_structure": "a calculated one from the Alexandria database"}, "values": {"mean_charges_e": {"Ba": 1.28, "Mg": 1.42, "Ag": -0.69, "Au": -1.33}, "charges_of_unlike_sites_e": {"Ag1": -0.89, "Ag2": -0.48}, "mean_basin_volumes_Å3": {"Ba": 27.3, "Mg": 8.6, "Ag": 28.0, "Au": 32.6}}, "ground_state": {"method": "r²SCAN", "program": "our DFT code", "energy_above_hull_meV_per_atom": 61, "magnetic_order": "none"}, "run_times": {"this_property": ["Our DFT code, r²SCAN single point with Bader charges (5 atoms, 768 k-points): 41 s on 4 vCPUs (AMD EPYC)."]}}